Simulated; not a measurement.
{"formula": "Y2CrSbO7", "space_group": "Imma", "property": "band gap", "method": {"name": "HSE06, without phonons or spin–orbit coupling, but for the values that name the coupling", "program": "dft", "known_error": "In our tests on 44 magnetic insulators of 3d metals, HSE06 missed the measured gap, mostly an edge of absorption, by 0.7 eV on average, and was usually too wide."}, "notes": ["The least direct gap is taken within one spin.", "Excitations within a partly filled d shell can absorb light far below this gap.", "That is with the moments along c, and is only an estimate, since a magnet's band edges may be other states in the two methods.", "Coordinates of k are in the reciprocal axes of the conventional cell.", "The remaining notes are on the crystal's structure and ground state.", "r²SCAN+U can choose the wrong magnetic order, or give one to a crystal that really has none."], "caution": "The crystal's structure or ground state is in some doubt; see the notes after the results.", "structure": {"cell": {"a": 7.186, "b": 7.253, "c": 10.154}, "sites": [["Y", "4a", 0, 0, 0], ["Y", "4c", 0.25, 0.25, 0.25], ["Cr", "4d", 0.25, 0.25, 0.75], ["Sb", "4b", 0, 0, 0.5], ["O", "4e", 0, 0.25, 0.1277], ["O", "4e", 0, 0.25, 0.4197], ["O", "4e", 0, 0.25, 0.8387], ["O", "16j", 0.2039, 0.0387, 0.6261]], "relaxed_in": "r²SCAN+U (U = 1 eV on Cr)", "starting_structure": "a calculated one from the Materials Project"}, "values": {"band_gap_eV": 3.53, "gap_type": "indirect", "valence_top_at": "zone-boundary point k = (0, 0, 1)", "conduction_bottom_at": "Γ", "least_direct_gap_eV": 4.0, "least_direct_gap_at": "Γ", "band_gap_with_spin_orbit_eV": 3.53, "sizes_of_the_largest_moments_within_atomic_spheres_μB": {"Cr": 2.5}}, "ground_state": {"method": "r²SCAN+U", "program": "dft", "energy_above_hull_meV_per_atom": 0, "band_gap_eV": 2.23, "band_gap_with_spin_orbit_eV": 2.24, "magnetic_order": "ferromagnetic", "kind_of_order_is_decided_in_this_method": false}, "notes_on_the_results": {"notes": ["Both edges belong to the majority spin.", "Spin–orbit coupling doesn't change the gap in r²SCAN+U on this structure, and so is taken not to change HSE06's.", "The remaining notes are on the crystal's structure and ground state.", "The magnetic order is undecided, since the lowest states are too close to rank with confidence.", "The gap depends on the order: in r²SCAN+U and on the same k-points, another state, with opposed spins and no net moment, has a gap that is 0.12 eV wider."]}, "run_times": {"this_property": ["HSE06 single point with band energies (22 atoms, 3×3×3 k-mesh, bands at 4 k-points, spin-polarised): 52 s on 16 vCPUs (AMD EPYC)."]}}